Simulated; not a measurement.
{"formula": "Y2Au2In", "space_group": "P4/mbm", "property": "phonon-limited electrical resistivity", "method": {"name": "An attempt at harmonic phonons and their coupling to the electrons by linear response in PBEsol, with spin–orbit coupling, and then at the Boltzmann equation, whose result our own script scales to the converged plasma energy", "program": "dft"}, "notes": ["The second relaxation has no spin–orbit coupling.", "It's in PBEsol since we don't run r²SCAN's linear response with spin–orbit coupling."], "caution": "Some of these results are doubtful; see the notes after them.", "structure": {"cell": {"a": 7.92, "c": 3.731}, "sites": [["Y", "4g", 0.1696, 0.6696, 0], ["Au", "4h", 0.3717, 0.8717, 0.5], ["In", "2b", 0, 0, 0.5]], "relaxed_in": "r²SCAN", "starting_structure": "a calculated one from the Materials Project"}, "values": {"resistivity_300K_microohm_cm": null}, "ground_state": {"method": "r²SCAN", "program": "dft", "energy_above_hull_meV_per_atom": 0, "magnetic_order": "none"}, "notes_on_the_results": {"notes": ["No value is given. In PBEsol it has an imaginary harmonic phonon, of 2.3i meV at q = (0, 0, 0.5) in the reciprocal axes of the cell that is given. The crystal may distort, or be held by its atoms' own motion, or the functional may be wrong. A mode this small can also come from too few k-points. In that phonon, Au has 67% of the atoms' mean square displacement and Y 33%. That displacement is 67% along c and 33% in the plane of a and b. Of the mean square motion between Au and its nearest neighbours (Y, In and Au), 1% is along the bonds and the rest across them. There were 2 runs, in which the phonons' mesh, the k-points and the Fermi surface's mesh stood for supercells of the following widths. At 11, 33 and 89 Å, some phonons came out imaginary between the calculated wavevectors, and λ was 0.49. At 13, 27 and 107 Å, a calculated phonon was imaginary, at 2.3i meV. The last run that gave numbers is the one at 11, 33 and 89 Å.", "The run's numbers follow all the same. They may be far off.", "The DFT code relaxed the crystal again in PBEsol, where its volume is 2.9% smaller. Linear response gave its harmonic phonons and their coupling to the electrons, with spin–orbit coupling, on a mesh that stands for a supercell 11 Å wide. The electrons' smearing of 0.4 eV, with which the phonons were calculated, can hide a weak charge-density wave. For the sums over the Fermi surface, the phonons and their coupling were interpolated onto a much denser mesh.", "By the Boltzmann equation, phonons give a perfect crystal 55.4 μΩ cm at 300 K, as the inverse of its mean conductivity. It is 107 in the plane of a and b, and 28.2 along c.", "Carriers, in PBEsol: a plasma energy of 3.28 eV, 0.75 states per eV per atom at the Fermi level, and a root mean square speed of 0.35 × 10⁶ m/s. The plasma energy is a root mean square over directions. It is 2.15 in the plane of a and b, and 4.80 along c. The density of states is averaged over much less than 0.1 eV, and a mean over that range differs from it.", "Scattering: λ = 0.49, and λ_tr = 0.57 with each collision counted by how much it turns the current. Half of λ_tr comes from phonons under 9.5 meV. The lifetime, by Drude's formula, is 8.20 fs.", "In μΩ cm, the resistivity is 1207 λ_tr over the square of the plasma energy in eV, times 0.98 for how fully 300 K excites the phonons, and times 0.89 for the rest: the current favours the states that scatter least, and the bands change within kT of the Fermi level. With only the temperature and the phonons' excitation changed, as in Ziman's formula, it rises by 0.345% per K at 300 K, and falls to 11.5 μΩ cm at 77 K, where that formula errs high. Half of the resistivity at 77 K comes from phonons under 8.4 meV.", "The mean free path, weighted by the current, is 3.75 nm. A square wire 8 nm wide along c, the best of three directions at right angles, would have 32.2 μΩ cm, if its walls scatter every electron diffusely. Wires in other directions may differ: in our two tests on cubic metals, they gave up to 7% more in NiAl, and about twice as much in ReO₃.", "By Drude's formula, the resistivity is scaled from the plasma energy on the Fermi surface's mesh to the converged one. The mean free path isn't scaled, and its change with the mesh isn't given. With an eighth of the points on the mesh for the Fermi surface, the resistivity comes out 2% higher, and the wire's differs by 2%. The full mesh's density of states is within 3% of the converged one. These numbers are from the run at 11, 33 and 89 Å. At q = (0.5, 0, 0) and q = (0.5, 0, 0.5) in the reciprocal axes of the cell that is given, where a distortion would double the primitive cell, the phonons are merely interpolated, so an instability there could be missed. The usual correction of the interpolated phonons, from a finer mesh of k-points, couldn't be had, so they are interpolated plainly, which can put λ a fifth or more off.", "The Fermi level lies on a narrow peak, where the density of states is 26% above its mean over about 0.2 eV either way. The smeared phonons don't feel that peak, and scattering would wash it out, so λ may be too high. Spin fluctuations are left out, and if they are strong here they would add to the resistivity."], "on_the_method": {"known_error": "In our tests on 16 heavy metals it gave 0.6 to 1.3 times the measured resistivities, and typically 0.85 times. Those runs had passed the checks that this one failed."}}, "run_times": {"this_property": ["PBEsol single point, 2 runs (10 atoms): 8 s (54 k-points) and 29 s (400 k-points) on 4 vCPUs (Intel Xeon).", "PBEsol relaxation (10 atoms, 160 k-points, 5 steps): 18 s on 4 vCPUs (Intel Xeon 6975P-C).", "PBEsol+SOC DFPT electron–phonon coupling with its ground state, Boltzmann resistivity and Eliashberg equations (10 atoms, 162 k-points, 6-point q-mesh, 3,072-point fine k- and q-mesh): 2.8 h on 60 vCPUs (Intel Xeon).", "PBEsol+SOC DFPT electron–phonon coupling with its ground state, Boltzmann resistivity and Eliashberg equations, completed despite an imaginary phonon (10 atoms, 64 k-points, 8-point q-mesh, 4,096-point fine k- and q-mesh): 3.7 h on 60 vCPUs (Intel Xeon).", "Together these used 391 vCPU-hours."]}}